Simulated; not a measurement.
{"formula": "CsPaOsO6", "space_group": "Imma", "property": "relaxed structure and formation energy", "method": {"name": "r²SCAN", "program": "dft", "known_error": "On compounds of Pa to Cm in our tests, with or without rVV10, it missed over 50 measured formation enthalpies by 0.07 to 0.08 eV per atom and 147 volumes by 2.2% on average. Its competing phases and elements may have used any of our builds. Put on one zero, their energies agreed within 0.13 meV per atom in nine of ten, but about one magnetic run in fifty ended in another state."}, "notes": ["A learned potential took the relaxation's first steps, and DFT finished it. No distortion of lower symmetry was looked for, except any that an order of spins or orbitals brings, so the crystal may be unstable against one.", "The values with spin–orbit coupling rest on a further run, with no atom moved and the spins started along c. All the others leave it out. With Pa to Cm we haven't tested the coupling's effect on the formation energy against measurement, and it can differ much between functionals and between programs.", "The hull is built from a list of measured and predicted phases of these elements, in the same method. Most of those were relaxed by a learned potential and then loosely by DFT, which in a few left the potential's cell as it was.", "In our tests the cohesive energies of 22 transition metals missed by 0.4 eV per atom on average, and a compound carries its elements' errors in proportion.", "In our tests the cohesive energies of Th to Cm missed by up to 1 eV per atom.", "The states at the Fermi level are averaged over about 0.1 eV.", "A label such as O1 counts that element's sites, in the structure's order.", "The formation energy is relative to bcc Cs, tetragonal Pa, hcp Os and O₂ molecules.", "Our list of phases has no other structure of this formula, so none was compared.", "Few compounds of Pa have been made, so a missing competing phase is likelier than usual.", "Protactinium has no stable isotope, so this crystal is radioactive.", "Without a U, r²SCAN can turn an insulating oxide or halide with moments into a metal.", "The magnetic orders were compared without spin–orbit coupling, which is strong on Os, and can change which is lowest.", "r²SCAN can give a metal moments that are too large, or that the real one lacks, and can choose the wrong order."], "caution": "Some of these results are doubtful; see the notes after them.", "values": {"formation_energy_eV_per_atom": -2.338, "energy_above_hull_meV_per_atom": 40, "cohesive_energy_eV_per_atom": 5.92, "band_gap_eV": 0.0, "states_at_fermi_level_per_eV_per_atom": 0.56, "unenhanced_sommerfeld_coefficient_mJ_per_K2_per_mol_of_atoms": 1.31, "density_g_per_cm3": 6.9, "volume_Å3_per_atom": 17.39, "magnetic_order": "antiferromagnetic", "kind_of_order_is_decided_in_this_method": true, "net_moment_μB_per_formula_unit": 0.0, "formation_energy_with_spin_orbit_eV_per_atom": -2.359, "band_gap_with_spin_orbit_eV": 0.0, "states_at_fermi_level_with_spin_orbit_per_eV_per_atom": 0.4, "dimensions_of_bonding": 3, "is_polar": false, "nearest_neighbours_Å": {"Os–O": 1.87, "Pa–O": 2.15, "Cs–O": 3.36}, "neighbours": {"Cs": "12 O at 3.36 to 3.68 Å [6 more O at 4.14 to 4.20 Å]", "Pa": "6 O (2 at 2.15 and 4 at 2.18 Å) [PaO₆ octahedron]", "Os": "6 O (2 at 1.87 and 4 at 1.91 Å) [OsO₆ octahedron]", "O1": "2 Os at 1.87 Å (157° apart) and 1 Cs at 3.44 Å", "O2": "2 Pa at 2.15 Å (134° apart) and 3 Cs (1 at 3.41 and 2 at 3.68 Å)", "O3": "1 Os at 1.91 Å, 1 Pa at 2.18 Å and 2 Cs at 3.36 and 3.52 Å"}, "shortest_distances_of_other_pairs_Å": {"Os–Os": 3.67, "Pa–Os": 3.81, "Pa–Pa": 3.97}, "lowest_mixture_of_other_formulas": [{"formula": "CsOs2O6", "space_group": "Fd-3m", "share_of_atoms": 0.4, "formation_energy_eV_per_atom": -1.361, "structure_is_from": "the Materials Project"}, {"formula": "Pa2O5", "space_group": "R-3m", "share_of_atoms": 0.311, "formation_energy_eV_per_atom": -3.848, "structure_is_from": "our own calculations"}, {"formula": "Cs2OsO5", "space_group": "P6_3/m", "share_of_atoms": 0.178, "formation_energy_eV_per_atom": -1.513, "structure_is_by_analogy": true}, {"formula": "CsPaO3", "space_group": "Fd-3m", "share_of_atoms": 0.111, "formation_energy_eV_per_atom": -3.303, "structure_is_from": "our own calculations"}], "energy_above_that_mixture_meV_per_atom": 40}, "structure": {"cell": {"a": 7.34, "b": 7.935, "c": 10.746}, "sites": [["Cs", "4e", 0, 0.25, 0.6047], ["Pa", "4a", 0, 0, 0], ["Os", "4c", 0.25, 0.25, 0.25], ["O", "4e", 0, 0.25, 0.2842], ["O", "4e", 0, 0.25, 0.9222], ["O", "16j", 0.2154, 0.0799, 0.1269]], "relaxed_in": "r²SCAN", "before_relaxation": {"source": "a calculated one from the Alexandria database", "space_group": "Imma", "cell": {"a": 7.383, "b": 8.003, "c": 10.894}, "sites": [["Cs", "4e", 0, 0.25, 0.6097], ["Pa", "4a", 0, 0, 0], ["Os", "4c", 0.25, 0.25, 0.25], ["O", "4e", 0, 0.25, 0.2823], ["O", "4e", 0, 0.25, 0.9239], ["O", "16j", 0.2145, 0.0791, 0.1264]]}}, "notes_on_the_results": {"notes": ["Through its 6 O, Pa shares corners with 2 Pa (Pa–O–Pa 134°) and 4 Os. Through its 6 O, Os shares corners with 4 Pa and 2 Os (Os–O–Os 157°). That count leaves out Cs.", "Spin–orbit coupling's change in the states at the Fermi level is so large that it may come from a sharp peak in the density of states, and is then unreliable."]}, "run_times": {"relaxation_and_ground_state": ["The learned potential PET-MAD, first guess at the structure, which DFT may not use (18 atoms): 29 s on 4 vCPUs (Intel Xeon).", "r²SCAN single point, 4 runs (18 atoms): from 17 s (72 k-points, light settings) to 46 s (45 k-points, spin-polarised) on 4 vCPUs (Intel Xeon), summing to 2.0 min.", "r²SCAN single point, 12 runs (spin-polarised): from 12 s (18 atoms, 72 k-points, light settings) to 4.4 min (72 atoms, 96 k-points) on 16 vCPUs (Intel Xeon), summing to 15 min.", "r²SCAN relaxation, 5 runs (spin-polarised): from 32 s (18 atoms, 5×5×5 k-mesh, 8 steps) to 2.8 min (36 atoms, 64 k-points, 7 steps) on 16 vCPUs (Intel Xeon), summing to 9.2 min.", "r²SCAN single point with band energies (36 atoms, 192 k-points, bands at 102 k-points, spin-polarised): 2.8 min on 16 vCPUs (Intel Xeon).", "r²SCAN single point with density of states (36 atoms, 32 k-points, 256-point k-mesh for the density of states, spin-polarised): 66 s on 16 vCPUs (Intel Xeon).", "r²SCAN+SOC single point with density of states (36 atoms, 32 k-points, 256-point k-mesh for the density of states): 2.6 min on 16 vCPUs (Intel Xeon).", "Together these used 8.5 vCPU-hours."]}}